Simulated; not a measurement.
{"molecule": "Hf(OMe)3(SMe)", "what": "The cross section and rate for the ionisation of (methanethiolato)trimethoxohafnium by electrons, with its polarisability, in the gas", "formula": "C4H12HfO3S", "ligands": {"OMe": "methoxo", "SMe": "methanethiolato"}, "about": "Each species is calculated as one molecule in vacuum, in its lowest form found. Molecules are chosen to fill series, and some have never been made.", "series": ["The ions of M(OMe)3(SMe), in the gas", "The ions of Hf(SMe)X3, in the gas", "The ions of Hf(OMe)3X, in the gas", "The ions of Hf(OMe)₄₋ₙ(SMe)ₙ, in the gas"], "method": {"structure": "The lowest form found of the neutral, a singlet, from starts that the learned potential OrbMol-v2 proposed. It was relaxed in ωB97X-D3(BJ), in PySCF.", "cross_section": "The binary-encounter-Bethe (BEB) model of Kim and Rudd (Phys. Rev. A 50, 3954), a formula with no fitted constant, on the binding and kinetic energies of Hartree–Fock orbitals from PySCF 2.15.1. Those are in def2-TZVP. The level with the largest share (96%) of the orbital that ωB97X-D3(BJ)'s ion lacks is moved to ωB97M-V's vertical ionisation energy, as is any that lies above that, and the others keep Hartree–Fock's energies, which are often too deep. The rates depend strongly on those levels, so they're rougher than the peak. It's the total over all the ions that a collision gives, but leaves out excitation followed by autoionisation. Orbitals of like energies are listed together. Atoms beyond Ne have that basis uncontracted, and SBKJC core potentials, after Huo and Kim (Chem. Phys. Lett. 319, 576). Ionisation from those cores is left out.", "on_G₀W₀'s_levels": "The same sum, on ωB97X-D3(BJ)'s orbitals in that basis, with their binding energies from PySCF's G₀W₀ (density-fitted, by analytic continuation), and with no level moved. Each estimates a band of the photoelectron spectrum, without spin–orbit coupling, though beyond about 20 eV a real band often breaks up into satellites. Levels that DFT puts deeper than 40 eV only keep DFT's energies, and are marked so. A level's make-up is Löwdin's, in the free atoms' orbitals.", "dipole_and_polarisability": "ωB97M-V without its VV10 term, in PySCF, with all electrons in x2c-TZVPPall and diffuse functions. The polarisability is the electronic part alone, from the dipole in small static fields."}, "checks_against_measurements": ["On 1 measured peak cross section of a transition metal's compound, BEB on Hartree–Fock's levels is off by 0.30 Å² (2.0%), but that is too few to judge. BEB on G₀W₀'s levels is off by 9.7%.", "The rates, and the cross sections away from the peak, aren't checked.", "On 23 measured first photoelectron bands of transition metals' compounds (mostly closed shells), G₀W₀ is off by a mean of 0.25 eV (2.6%) and at most 0.7 eV, which passes the limit of 5% that was set beforehand. Their deeper levels aren't checked.", "On 16 measured polarisabilities (of hydrides, halides, three metallocenes and OsO4), ωB97M-V is off by a mean of 0.31 Å³ (3.6%), which passes the limit of 6% that was set beforehand, as do its trends. It had no case like this one, so this counts as unchecked."], "vertical_ionisation_energy_eV": {"ωB97M-V": 8.46, "PBE0-D3(BJ)": 8.27, "r²SCAN-D4": 8.08, "B2GP-PLYP-D3(BJ)": 8.37}, "Hartree–Fock_orbitals_[binding_eV,kinetic_eV,electrons]": [[9.2, 20.8, 2, "moved to the ionisation energy"], [10.3, 23.9, 2], [11.7, 54.0, 2], [12.0, 50.3, 4], [12.3, 47.7, 2], [12.6, 45.2, 4], [13.0, 27.2, 2], [15.8, 25.8, 4], [16.7, 40.3, 6], [16.8, 35.7, 6], [17.1, 43.5, 4], [17.3, 48.0, 2], [22.4, 21.7, 2], [24.6, 43.8, 6], [27.5, 25.4, 2], [35.5, 71.0, 6], [45.4, 43.3, 6], [81.7, 33.1, 2], [306.7, 436.0, 8], [558.8, 794.4, 6]], "BEB_cross_section_Å²": {"10 eV": 0.398, "12 eV": 1.16, "15 eV": 3.41, "20 eV": 7.98, "30 eV": 15.2, "50 eV": 21.4, "70 eV": 23.0, "100 eV": 22.6, "200 eV": 18.3, "500 eV": 10.9, "1000 eV": 6.67}, "its_peak": {"eV": 78, "Å²": 23.1}, "BEB_rate_coefficient_for_Maxwellian_electrons_m³_per_s": {"kT = 2 eV": {"value": 6.9e-16, "with_the_methods'_highest_and_lowest_ionisation_energies": [6.9e-16, 8.2e-16]}, "kT = 3 eV": {"value": 4.9e-15, "with_the_methods'_highest_and_lowest_ionisation_energies": [4.9e-15, 5.4e-15]}, "kT = 5 eV": {"value": 3e-14, "with_the_methods'_highest_and_lowest_ionisation_energies": [3e-14, 3.2e-14]}, "kT = 10 eV": {"value": 1.5e-13, "with_the_methods'_highest_and_lowest_ionisation_energies": [1.5e-13, 1.6e-13]}}, "on_G₀W₀'s_levels": {"G₀W₀_levels_[binding_eV,kinetic_eV,electrons,make-up]": [[8.6, 23.0, 2, "81% S 3p"], [9.6, 26.9, 2, "71% S 3p"], [10.3, 57.8, 2, "76% O 2p"], [10.6, 52.7, 4, "67% O 2p"], [10.9, 48.6, 2, "59% O 2p"], [11.3, 47.8, 4, "54% O 2p"], [12.2, 25.8, 2, "44% S 3p, 32% C 2p"], [14.7, 26.5, 4, "56% C 2p, 32% H 1s"], [15.3, 38.5, 4, "42% C 2p, 32% O 2p"], [15.4, 34.5, 8, "47% C 2p, 26% O 2p"], [15.6, 47.4, 6, "47% O 2p, 27% C 2p"], [19.4, 22.7, 2, "45% S 3s"], [22.0, 45.8, 6, "36% C 2s, 31% H 1s"], [23.7, 25.4, 2, "38% C 2s, 28% S 3s"], [30.2, 71.2, 6, "63% O 2s"], [41.0, 43.0, 6, "95% Hf 5p", "DFT's"], [73.1, 33.5, 2, "97% Hf 5s", "DFT's"], [280.7, 435.6, 8, "99% C 1s", "DFT's"], [522.6, 793.8, 6, "100% O 1s", "DFT's"]], "BEB_cross_section_Å²": {"10 eV": 0.393, "12 eV": 1.76, "15 eV": 4.53, "20 eV": 10.3, "30 eV": 18.5, "50 eV": 25.1, "70 eV": 26.6, "100 eV": 26.0, "200 eV": 20.8, "500 eV": 12.3, "1000 eV": 7.46}, "its_peak": {"eV": 75, "Å²": 26.6}, "BEB_rate_coefficient_for_Maxwellian_electrons_m³_per_s": {"kT = 2 eV": 9e-16, "kT = 3 eV": 6.5e-15, "kT = 5 eV": 3.9e-14, "kT = 10 eV": 1.9e-13}, "agreement": "Its first level, at 8.62 eV, is 2% above ωB97M-V's vertical ionisation energy. Its peak is 16% above that on Hartree–Fock's levels, and its rate at kT = 3 eV is 32% above theirs."}, "in_ωB97M-V": {"dipole_moment_D": 2.64, "mean_polarisability_Å³": 19.2}, "atoms_in_ωB97X-D3(BJ)_Å": "Hf 0.000 0.000 0.000; C 3.199 -0.881 0.003; O 1.864 -0.479 0.004; H 3.294 -1.925 -0.346; H 3.624 -0.819 1.020; H 3.801 -0.239 -0.664; C -0.513 2.651 -1.928; O -0.263 1.548 -1.113; H 0.421 3.018 -2.388; H -0.958 3.474 -1.342; H -1.216 2.389 -2.738; C -1.835 -2.510 -1.129; O -1.096 -1.463 -0.574; H -1.173 -3.342 -1.424; H -2.567 -2.891 -0.396; H -2.386 -2.169 -2.023; C 0.568 1.891 2.312; S -0.675 0.554 2.283; H 0.069 2.861 2.439; H 1.172 1.953 1.388; H 1.266 1.729 3.143", "run_times": ["ωB97X-D3(BJ) relaxations of a neutral species, with its vibrations, and its single points in four functionals and with spin–orbit coupling, and its ions at that structure, its Hartree–Fock orbitals and its dipole in small fields, in PySCF (21 atoms): 826 s on 16 vCPUs (Intel Xeon).", "ωB97X-D3(BJ) single points of a neutral and its cation, with the neutral's Hartree–Fock orbitals and G0W0 levels, in PySCF (21 atoms): 175 s on 16 vCPUs (Intel Xeon)."]}